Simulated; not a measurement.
{"formula": "LuY3O6", "space_group": "C2", "property": "point defect", "of": {"defect": "interstitial H"}, "method": {"name": "DD-RSH-CAM supercell at one k-point, with the atoms held where r²SCAN left them after a search in PBEsol, and corrected for its size", "program": "VASP 6.6.1, with our DFT code for the band gap and the permittivities, and pydefect 0.10.1 for the correction", "known_error": "Hydrogen's levels were 0.13 eV from measured ones on average in eight semiconductors, though in wide gaps it came out deep where a shallow state is also seen."}, "notes": ["Charges from +1 to −1 were calculated, in a supercell of 80 atoms whose images lie 10.5 Å apart. There, at one mean-value k-point, away from Γ, VASP relaxed eleven defect structures with PBEsol, and then, with r²SCAN, the best at each charge that the defect held. A relaxation stops, often at its first step in the second functional, once it is predicted to gain under 4 meV more in the first or 8 meV in the second, and that gain is counted. One that runs out of steps may have up to 50 meV left. The size correction (after Kumagai and Oba) uses a static permittivity of 12.7 to 12.9 by axis.", "Only its likeliest places were calculated, so a lower one may have been missed. Only the nearest neighbours are listed, so longer bonds may be left out.", "In our tests on nine oxides of Zn, Cd or main-group metals, DD-RSH-CAM's gap was always wider than the measured one, by 0.7 eV on average. So this gap may be too wide, and levels may lie nearer one edge or both than is given.", "The remaining notes are on the crystal's structure and ground state.", "The gap in r²SCAN is typically 20 to 30% too narrow, by our tests."], "structure": {"cell": {"a": 14.913, "b": 10.548, "c": 10.543, "beta": 134.99}, "sites": [["Lu", "2a", 0, 0, 0], ["Lu", "2a", 0, 0.498, 0], ["Lu", "4c", 0.249, 0.2819, 0.2166], ["Y", "2b", 0, 0.0636, 0.5], ["Y", "2b", 0, 0.5656, 0.5], ["Y", "4c", 0.0009, 0.2808, 0.2478], ["Y", "4c", 0.0005, 0.7827, 0.7504], ["Y", "4c", 0.2174, 0.5319, 0.4671], ["Y", "4c", 0.2187, 0.0319, 0.969], ["Y", "4c", 0.249, 0.7819, 0.2809], ["O", "4c", 0.0959, 0.6501, 0.2038], ["O", "4c", 0.0981, 0.4119, 0.4879], ["O", "4c", 0.0995, 0.1517, 0.995], ["O", "4c", 0.1017, 0.9104, 0.7087], ["O", "4c", 0.128, 0.9249, 0.2778], ["O", "4c", 0.1285, 0.423, 0.9793], ["O", "4c", 0.1301, 0.1409, 0.4787], ["O", "4c", 0.1305, 0.6427, 0.7814], ["O", "4c", 0.1395, 0.8818, 0.0202], ["O", "4c", 0.1409, 0.1842, 0.7626], ["O", "4c", 0.1417, 0.3798, 0.2587], ["O", "4c", 0.1432, 0.6863, 0.5239]], "relaxed_in": "r²SCAN", "starting_structure": "a guess, made by putting other elements into another crystal's structure, and relaxing or resizing it with learned potentials"}, "values": {"host_band_gap_eV": 7.02, "stable_charges": [1, -1], "transition_levels": [{"charges": "+1/-1", "above_valence_band_eV": 4.52, "below_conduction_band_eV": 2.51}]}, "ground_state": {"method": "r²SCAN", "program": "our DFT code", "energy_above_hull_meV_per_atom": 2, "magnetic_order": "none"}, "notes_on_the_results": {"notes": ["VASP then ran DD-RSH-CAM on three of the defect's structures and on the perfect cell, with the atoms held. Those are the states that were stable in r²SCAN or might become so, and the hybrid hasn't tested any other charge. The valence-band top is the perfect cell's highest level, moved by r²SCAN's step from its k-point to the true top, and the gap of 7.0 eV is DD-RSH-CAM's by our DFT code. DD-RSH-CAM's share of exact exchange falls from 100% at short range to 26% at long range, which is the inverse of the crystal's electronic permittivity, and is half way between at 0.3 Å.", "As the Fermi level rises through the gap, the defect's charge goes from +1 to −1. (+1/−1) lies 4.52 eV above the valence-band top and 2.51 eV below the conduction-band bottom. It takes more than one electron at once (negative U), and there the charge 0 lies 1.79 eV higher.", "Counting from the valence-band top, the study from r²SCAN's energies, in HSE06's gap of 5.6 eV, has (+1/−1) at 3.32 eV. That puts (+1/−1) 2.27 eV below HSE06's conduction-band bottom.", "At a charge of +1, it has 1 O at 1.01 Å. At a charge of −1, it has 4 Y at 2.28 to 2.31 Å and 6 O at 2.52 to 2.58 Å."]}, "run_times": {"this_property": ["Our DFT code, r²SCAN DFPT permittivity and Born charges with their ground state (40 atoms, 24 k-points, further k-points of its own for the field's response): 58 s on 16 vCPUs (AMD EPYC).", "Our DFT code, RPA@r²SCAN dielectric matrix at one q-point with its ground state (40 atoms, 1 k-point, 2,447 empty bands, 100 eV screening cutoff): 45 s on 16 vCPUs (AMD EPYC).", "Our DFT code, DD-RSH-CAM single point (40 atoms, 2×2×2 k-mesh): 2.1 min on 16 vCPUs (AMD EPYC).", "Our DFT code, DD-RSH-CAM's screened stand-in single point with band energies (40 atoms, 2×2×2 k-mesh, bands at 2 k-points): 3.7 min on 16 vCPUs (AMD EPYC).", "Our DFT code, r²SCAN single point (40 atoms, 24 k-points): 16 s on 16 vCPUs (AMD EPYC).", "Our DFT code, HSE06 single point with band energies (40 atoms, 2×2×2 k-mesh, bands at 2 k-points): 5.1 min on 16 vCPUs (AMD EPYC).", "Our DFT code, r²SCAN single point with band energies (40 atoms, 32 k-points, bands at 4 k-points): 25 s on 16 vCPUs (AMD EPYC).", "Our DFT code, r²SCAN DFPT Γ-point phonons, permittivity and Born charges with their ground state (40 atoms, 24 k-points, further k-points of its own for the field's response): 5.0 min on 16 vCPUs (AMD EPYC).", "pydefect, finite-size charge corrections, 13 runs: 2 to 3 s each on 4 vCPUs (Intel Xeon), summing to 28 s.", "Its runs, timed or not, include those on the perfect crystal, and the semilocal search for the defect's structures."]}}